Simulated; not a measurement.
{"formula": "LiTa3O8", "space_group": "Pmma", "property": "spin–orbit splittings at the band edges", "method": {"name": "r²SCAN with spin–orbit coupling", "program": "dft", "known_error": "In our tests on 11 semiconductors with no atom heavier than tellurium, r²SCAN's split-off energies were typically 5% under the measured ones (in Carrier and Wei, arXiv:cond-mat/0403409), while its gaps are usually too narrow, and its spin splittings have had only one test against measurement (Sakano et al., arXiv:1205.3005)."}, "notes": ["The bands, and so the gap, were made self-consistent with spin–orbit coupling, with no atom moved.", "The crystal has an inversion, which with time reversal keeps every level twofold, so no band's spins are split.", "Coordinates of k are in the reciprocal axes of the conventional cell.", "The remaining notes are on the crystal's structure and ground state.", "The gap in r²SCAN is typically 20 to 30% too narrow, by our tests."], "values": {"r²SCAN_gap_without_the_coupling_eV": 2.93, "r²SCAN_gap_with_the_coupling_eV": 2.88, "valence_top_at": "zone-boundary point k = (0, 0.5, 0.5)", "conduction_bottom_at": "Γ", "valence_spin_splitting_meV": 0, "valence_spin_splitting_coefficient_α_eV_Å": 0, "conduction_spin_splitting_meV": 0, "conduction_spin_splitting_coefficient_α_eV_Å": 0}, "structure": {"cell": {"a": 16.938, "b": 3.885, "c": 8.964}, "sites": [["Li", "4i", 0.1359, 0, 0.1539], ["Ta", "2f", 0.25, 0.5, 0.0427], ["Ta", "2f", 0.25, 0.5, 0.6792], ["Ta", "4j", 0.0588, 0.5, 0.813], ["Ta", "4j", 0.1308, 0.5, 0.3971], ["O", "2b", 0, 0.5, 0], ["O", "2e", 0.25, 0, 0.0612], ["O", "2e", 0.25, 0, 0.6817], ["O", "2f", 0.25, 0.5, 0.4486], ["O", "4i", 0.0649, 0, 0.8271], ["O", "4i", 0.1343, 0, 0.373], ["O", "4j", 0.0227, 0.5, 0.3328], ["O", "4j", 0.1304, 0.5, 0.6128], ["O", "4j", 0.1605, 0.5, 0.1758], ["O", "4j", 0.1768, 0.5, 0.8676]], "relaxed_in": "r²SCAN", "starting_structure": "a calculated one from the Alexandria database"}, "ground_state": {"method": "r²SCAN", "program": "dft", "energy_above_hull_meV_per_atom": 33, "magnetic_order": "none"}, "notes_on_the_results": {"notes": ["Without the coupling, neither edge is a threefold level that lies clear of the other bands, so no split-off energy is given.", "The remaining notes are on the crystal's structure and ground state.", "The crystal lies 33 meV per atom above another structure of this formula, one from the Materials Project in space group C2/c."]}, "run_times": {"this_property": ["r²SCAN+SOC single point with band energies (48 atoms, 16 k-points, with a search for the band edges over many further k-points): 40 s on 16 vCPUs (AMD EPYC)."]}}